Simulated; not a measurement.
{"formula": "SrBi2SnO6", "space_group": "R3", "property": "phonon spectrum", "method": {"name": "harmonic phonons by finite displacements in r²SCAN", "program": "Our DFT code for the forces and phonopy 4.13 for the interpolation, with our own scripts for the force constants and sums", "known_error": "In our tests of r²SCAN, 11 of 136 crystals with a measured structure had an imaginary mode, and in 7 crystals whose lowest mode was at 20i to 73i cm⁻¹, VASP's lay within 9 cm⁻¹ of it."}, "notes": ["The force constants are from frozen waves at 4 distinct wavevectors, on a superlattice that is at least 12 Å across.", "The LO–TO splitting is from Born charges and ε∞ found by perturbation theory in our DFT code with r²SCAN.", "The optical frequencies at Γ are without the shift of the longitudinal modes.", "The zone's boundary is listed only where a wave doubles the cell.", "The dispersion's lines are in the reciprocal axes of the conventional cell, and run from Γ up to the wave that doubles the primitive cell. A point with * is interpolated, which is least sure for the lowest branches, and can make a real mode imaginary. At ζ = 0 the longitudinal modes have their shift for that direction. A mode with * that lies below the lowest calculated one may be the interpolation's own error.", "A negative frequency is an imaginary one.", "Wavevectors q are in the reciprocal axes of the conventional cell.", "The vibrations are calculated without spin–orbit coupling, which can shift them with such heavy atoms.", "The remaining notes are on the crystal's structure and ground state.", "With spin–orbit coupling a gap in r²SCAN is usually too narrow, so it needn't be nearer the real one than the gap without."], "caution": "Some of these results are doubtful; see the notes after them.", "values": {"has_imaginary_modes": null, "highest_frequency_cm-1": 594, "optical_frequencies_at_gamma_cm-1": [73, 73, 100, 129, 129, 132, 173, 178, 178, 226, 234, 234, 263, 270, 270, 308, 308, 308, 376, 376, 434, 434, 463, 503, 503, 537, 592], "highest_longitudinal_frequency_at_gamma_cm-1": 594, "frequencies_at_zone_boundary_cm-1": {"q = (0, 1/2, 1)": [-4, 46, 63, 67, 73, 94, 109, 122, 134, 153, 172, 187, 197, 208, 217, 242, 269, 284, 296, 333, 358, 376, 430, 457, 478, 499, 504, 523, 540, 590], "q = (1/2, 0, 1/2)": [33, 51, 63, 72, 79, 86, 133, 144, 160, 166, 171, 193, 202, 210, 234, 250, 282, 300, 307, 326, 349, 364, 407, 435, 462, 497, 509, 536, 560, 592], "q = (0, 0, 3/2)": [48, 49, 49, 72, 72, 88, 154, 154, 154, 168, 168, 189, 200, 203, 203, 262, 262, 282, 336, 336, 368, 368, 437, 437, 442, 504, 504, 534, 554, 588]}, "dispersion_cm-1": {"(ζ, 0, 0)": {"ζ = 0": [0, 0, 0, 73, 91, 100, 129, 132, 147, 173, 178, 202, 226, 234, 239, 263, 270, 299, 308, 308, 358, 376, 424, 434, 461, 463, 503, 537, 573, 592], "ζ = 3/4*": [43, 51, 60, 70, 81, 86, 118, 151, 157, 163, 175, 192, 198, 218, 226, 254, 269, 285, 306, 333, 349, 374, 426, 442, 467, 490, 505, 539, 547, 590], "ζ = 3/2": [-4, 46, 63, 67, 73, 94, 109, 122, 134, 153, 172, 187, 197, 208, 217, 242, 269, 284, 296, 333, 358, 376, 430, 457, 478, 499, 504, 523, 540, 590]}, "(ζ, ζ, 0)": {"ζ = 0": [0, 0, 0, 73, 91, 100, 129, 132, 147, 173, 178, 202, 226, 234, 239, 263, 270, 299, 308, 308, 358, 376, 424, 434, 461, 463, 503, 537, 573, 592], "ζ = 1/24*": [-6, 10, 20, 73, 90, 99, 129, 133, 147, 173, 179, 202, 224, 234, 237, 261, 270, 300, 306, 312, 358, 375, 421, 434, 460, 468, 503, 538, 572, 592], "ζ = 1/3*": [36, 54, 62, 72, 80, 88, 117, 137, 151, 162, 172, 185, 203, 212, 233, 255, 267, 278, 309, 337, 353, 359, 419, 427, 469, 502, 511, 534, 547, 592], "ζ = 1/2": [-4, 46, 63, 67, 73, 94, 109, 122, 134, 153, 172, 187, 197, 208, 217, 242, 269, 284, 296, 333, 358, 376, 430, 457, 478, 499, 504, 523, 540, 590]}, "(0, 0, ζ)": {"ζ = 0": [0, 0, 0, 73, 73, 100, 129, 129, 142, 178, 178, 216, 234, 234, 235, 263, 270, 270, 308, 308, 376, 376, 429, 434, 434, 503, 503, 537, 540, 594], "ζ = 1/8*": [-1, 8, 11, 71, 74, 100, 128, 131, 142, 178, 178, 215, 231, 234, 235, 264, 270, 271, 306, 310, 374, 378, 430, 433, 435, 503, 504, 537, 541, 594], "ζ = 3/4*": [26, 34, 52, 74, 81, 93, 124, 142, 143, 176, 179, 201, 207, 216, 222, 271, 276, 277, 306, 328, 364, 383, 431, 436, 440, 501, 507, 534, 548, 592], "ζ = 3/2": [48, 49, 49, 72, 72, 88, 154, 154, 154, 168, 168, 189, 200, 203, 203, 262, 262, 282, 336, 336, 368, 368, 437, 437, 442, 504, 504, 534, 554, 588]}}, "density_of_states": {"bin_width_cm-1": 40, "percent_of_modes": [3, 12, 7, 8, 10, 10, 7, 6, 7, 3, 5, 5, 7, 6, 4], "percent_imaginary": "<0.1"}, "mean_frequency_cm-1": null, "zero_point_energy_meV_per_atom": null, "vibrational_entropy_J_per_K_mol_atoms": null, "isochoric_heat_capacity_J_per_K_mol_atoms": null}, "structure": {"cell": {"a": 6.002, "c": 15.032}, "sites": [["Sr", "3a", 0, 0, 0], ["Bi", "3a", 0, 0, 0.2215], ["Bi", "3a", 0, 0, 0.7227], ["Sn", "3a", 0, 0, 0.5153], ["O", "9b", 0.0041, 0.4045, 0.7881], ["O", "9b", 0.0768, 0.6665, 0.281]], "relaxed_in": "r²SCAN", "starting_structure": "a calculated one from the Alexandria database"}, "ground_state": {"method": "r²SCAN", "program": "our DFT code", "energy_above_hull_meV_per_atom": 87, "magnetic_order": "none"}, "notes_on_the_results": {"notes": ["It isn't settled whether any mode is imaginary. The lowest calculated mode is 4i cm⁻¹ at q = (0, 1/2, 1). That mode's stiffness is within the calculation's noise of zero. It has 49% of its kinetic energy on Bi, 24% on O and 17% on Sr, and moves the atoms mostly perpendicular to c. O moves furthest.", "The sums over the modes don't count as values, since they need every mode to be real, which is in doubt. With every imaginary mode taken as a real one of the same size, the sums over the zone give a mean frequency of 271 cm⁻¹, a zero-point energy of 50.4 meV per atom, and at 298 K an entropy of 26.7 and a heat capacity of 21.0 J/(K·mol of atoms). The lowest gap in the spectrum runs from 383 to 407 cm⁻¹.", "The remaining notes are on the crystal's structure and ground state.", "Without spin–orbit coupling, a wide gap in r²SCAN of an oxide of Bi is typically within about 10% of the measured edge of absorption."]}, "run_times": {"this_property": ["Our DFT code, r²SCAN single point, 21 runs (10 atoms, 128 k-points): 10 to 27 s each on 4 vCPUs, summing to 7.1 min.", "Our DFT code, r²SCAN single point, 72 runs (20 atoms, 64 k-points): 8 to 18 s each on 16 vCPUs (AMD EPYC), summing to 14 min.", "Our DFT code, r²SCAN DFPT permittivity and Born charges with their ground state (10 atoms, 4×4×4 k-mesh, further k-points of its own for the field's response): 10 s on 16 vCPUs (AMD EPYC).", "phonopy, phonon spectrum and thermal properties from given force constants (10 atoms): 4 s on 4 vCPUs (AMD EPYC).", "phonopy, phonon density of states from given force constants (10 atoms): 2 s on 4 vCPUs (AMD EPYC).", "phonopy, phonon dispersion from given force constants (10 atoms): 1 s on 4 vCPUs (AMD EPYC).", "Together these used 4.3 vCPU-hours."]}}